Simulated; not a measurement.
{"formula": "ScZr5Rh6", "space_group": "Cmmm", "property": "orbital make-up of the electronic states", "method": {"name": "r²SCAN, with Löwdin's projections of the states", "program": "our DFT code", "known_error": "In our tests on 61 crystals, our DFT code and VASP agreed within 0.05 eV on a centre and 1 point on a share nine times in ten, but another choice of orbitals often changes a share by 10 to 60% of itself, and typically moves a centre by 0.1 eV, or by 0.3 for an early metal's d and 0.7 for a metal's p."}, "notes": ["Our DFT code projects the states on free atoms' orbitals, made orthogonal by Löwdin's method, and our own script averages over energy, so counts and shares are approximate.", "A shell's centre is the mean energy of the middle 80% of its filled states, over all its element's atoms, and its marks are the means around their 10% and 90% points. Its count includes its share of the bonds, so a formally empty shell has one too.", "Energies are from the Fermi level, and states are counted down to −12 eV, or −17 for Sc 3d and Zr 4d. A shell may have gaps between its marks, so its centre is a mean and needn't be a level. Weight in a distant band can pull a mark far out, and the centre too.", "Densities of states are of both spins, and are converged to about 5%, except beside narrow peaks and in dips. Those at the Fermi level are averaged over about 0.1 eV, so beside a steep edge they take in its tail.", "The rest of the states lies in shells that aren't named, such as most elements' outer s, or in no orbital, as between the atoms. Most metals' empty p shells aren't projected on, so their neighbours' counts and shares take in part of that weight.", "The d shell of Sc is wide enough to take in part of the neighbours' states, so its weight in the filled states and at the Fermi level can be too high."], "values": {"filled_shells": {"Sc 3d": {"electrons_per_atom": 1.7, "centre_eV": -2.79, "lower_mark_eV": -4.5, "upper_mark_eV": -0.5}, "Zr 4d": {"electrons_per_atom": 2.9, "centre_eV": -3.08, "lower_mark_eV": -4.8, "upper_mark_eV": -0.5}, "Rh 4d": {"electrons_per_atom": 8.3, "centre_eV": -3.24, "lower_mark_eV": -4.5, "upper_mark_eV": -1.7}}, "states_at_the_fermi_level_per_eV_per_atom": 0.88, "mean_states_per_eV_per_atom_in_ranges_from_the_fermi_level": {"−1.5 to 0 eV": 0.47, "−0.3 to 0 eV": 0.78, "0 to 0.3 eV": 0.96, "0 to 1.5 eV": 1.23}, "shares_at_the_fermi_level_percent": {"Zr 4d": 42, "Rh 4d": 39, "Sc 3d": 5, "the rest": 14}, "states_at_the_fermi_level_per_eV_per_atom_of_its_element": {"Sc 3d": 0.52, "Zr 4d": 0.89, "Rh 4d": 0.69}}, "structure": {"cell": {"a": 4.674, "b": 14.031, "c": 6.405}, "sites": [["Sc", "2a", 0, 0, 0], ["Zr", "2d", 0, 0, 0.5], ["Zr", "4i", 0, 0.3349, 0], ["Zr", "4j", 0, 0.3335, 0.5], ["Rh", "4l", 0, 0.5, 0.2507], ["Rh", "8n", 0, 0.167, 0.25]], "relaxed_in": "r²SCAN", "starting_structure": "a calculated one from the Alexandria database"}, "ground_state": {"method": "r²SCAN", "program": "our DFT code", "energy_above_hull_meV_per_atom": 62, "magnetic_order": "none"}, "notes_on_the_results": {"notes": ["Within 1.5 eV of the Fermi level the density of states, per eV and atom and averaged over about 0.1 eV, is highest (1.48) at +1.40 eV. Within 1.5 eV of the Fermi level it is lowest (0.26) at −1.05 eV."]}, "run_times": {"this_property": ["Our DFT code, r²SCAN single point with density of states (12 atoms, 384 k-points, 2,250-point k-mesh for the density of states): 54 s on 16 vCPUs (AMD EPYC)."]}}